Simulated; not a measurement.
{"formula": "SrCoF4", "space_group": "I4_1/a", "property": "infrared spectrum", "method": {"name": "r²SCAN+U (U = 2.3 eV on Co), from the harmonic vibrations at Γ and the Born charges, with those charges from Berry phases, and with the electronic permittivity in HSE06", "program": "dft", "known_error": "In our tests of r²SCAN on 200 measured infrared and Raman lines of 41 crystals, half of the frequencies were within 1.6% and nine in ten within 7%, soft ones worst, but no intensity was compared with a measurement; none of those tests was on a magnet."}, "notes": ["In our tests HSE06's electronic permittivity was 5% below the measured one in MnO, and 7 to 25% below PBEsol+U's in four oxides.", "By symmetry, the optical modes are 3Ag + 5Bg + 5Eg, seen in Raman spectra alone; 4Au + 4Eu, seen in infrared spectra alone; and 3Bu, seen in neither.", "Only a few kinds of bond are examined in naming a mode's motion, so it may also stretch others.", "The lines are at their harmonic, transverse frequencies. Stability away from Γ wasn't calculated. Intensities are areas, averaged over directions and for a mole of the formula as it's written. A relative one has the largest as 100, and is null where symmetry forbids the line. Brackets give the direction of the field that is absorbed. Only the main shares of the kinetic energy are given.", "The remaining notes are on the crystal's structure and ground state.", "In our tests on five chlorides and bromides, the gap in r²SCAN with a U was up to 1.5 eV too narrow. We have tested no fluoride, whose gap may be several eV too narrow.", "r²SCAN+U can choose the wrong magnetic order, or give one to a crystal that really has none."], "caution": "The crystal's structure or ground state is in some doubt; see the notes after the results.", "values": {"infrared_active_lines": 8, "strongest_line_cm-1": 421, "its_intensity_km_per_mol": 481, "total_intensity_km_per_mol": 1296, "highest_polar_longitudinal_frequency_cm-1": 511, "lines": [{"frequency_cm-1": 48, "symmetry": "Bg", "relative_intensity": null, "raman_active": true, "kinetic_energy": "Co 55%, F 37%", "motion": "shifts CoF₄ groups"}, {"frequency_cm-1": 70, "symmetry": "Eu (⊥ c)", "relative_intensity": 28, "raman_active": false, "kinetic_energy": "F 86%", "motion": "bends CoF₄ groups"}, {"frequency_cm-1": 93, "symmetry": "Au (∥ c)", "relative_intensity": 10, "raman_active": false, "kinetic_energy": "F 64%, Co 34%", "motion": "bends CoF₄ groups"}, {"frequency_cm-1": 106, "symmetry": "Eg", "relative_intensity": null, "raman_active": true, "kinetic_energy": "Co 34%, F 33%, Sr 33%"}, {"frequency_cm-1": 127, "symmetry": "Ag", "relative_intensity": null, "raman_active": true, "kinetic_energy": "F 100%", "motion": "turns CoF₄ groups"}, {"frequency_cm-1": 146, "symmetry": "Eg", "relative_intensity": null, "raman_active": true, "kinetic_energy": "Sr 48%, F 33%, Co 19%"}, {"frequency_cm-1": 159, "symmetry": "Bu", "relative_intensity": null, "raman_active": false, "kinetic_energy": "F 100%", "motion": "turns CoF₄ groups"}, {"frequency_cm-1": 161, "symmetry": "Au (∥ c)", "relative_intensity": 12, "raman_active": false, "kinetic_energy": "Sr 49%, F 32%, Co 19%"}, {"frequency_cm-1": 171, "symmetry": "Bg", "relative_intensity": null, "raman_active": true, "kinetic_energy": "Sr 58%, F 41%"}, {"frequency_cm-1": 184, "symmetry": "Eu (⊥ c)", "relative_intensity": 11, "raman_active": false, "kinetic_energy": "Sr 47%, Co 33%, F 19%"}, {"frequency_cm-1": 211, "symmetry": "Ag", "relative_intensity": null, "raman_active": true, "kinetic_energy": "F 100%", "motion": "bends CoF₄ groups"}, {"frequency_cm-1": 215, "symmetry": "Eg", "relative_intensity": null, "raman_active": true, "kinetic_energy": "F 64%, Co 24%"}, {"frequency_cm-1": 230, "symmetry": "Bg", "relative_intensity": null, "raman_active": true, "kinetic_energy": "F 52%, Sr 30%, Co 18%"}, {"frequency_cm-1": 249, "symmetry": "Eu (⊥ c)", "relative_intensity": 44, "raman_active": false, "kinetic_energy": "F 88%", "motion": "turns CoF₄ groups"}, {"frequency_cm-1": 279, "symmetry": "Eg", "relative_intensity": null, "raman_active": true, "kinetic_energy": "F 92%"}, {"frequency_cm-1": 286, "symmetry": "Bg", "relative_intensity": null, "raman_active": true, "kinetic_energy": "F 92%", "motion": "bends CoF₄ groups"}, {"frequency_cm-1": 288, "symmetry": "Au (∥ c)", "relative_intensity": 38, "raman_active": false, "kinetic_energy": "F 86%", "motion": "bends CoF₄ groups"}, {"frequency_cm-1": 334, "symmetry": "Bu", "relative_intensity": null, "raman_active": false, "kinetic_energy": "F 100%", "motion": "bends CoF₄ groups"}, {"frequency_cm-1": 406, "symmetry": "Au (∥ c)", "relative_intensity": 27, "raman_active": false, "kinetic_energy": "F 84%, Co 16%", "motion": "stretches Co–F antisymmetrically"}, {"frequency_cm-1": 421, "symmetry": "Eu (⊥ c)", "relative_intensity": 100, "raman_active": false, "kinetic_energy": "F 72%, Co 28%", "motion": "stretches Co–F antisymmetrically"}, {"frequency_cm-1": 428, "symmetry": "Bg", "relative_intensity": null, "raman_active": true, "kinetic_energy": "F 79%, Co 21%", "motion": "stretches Co–F antisymmetrically"}, {"frequency_cm-1": 440, "symmetry": "Eg", "relative_intensity": null, "raman_active": true, "kinetic_energy": "F 79%, Co 21%", "motion": "stretches Co–F antisymmetrically"}, {"frequency_cm-1": 458, "symmetry": "Bu", "relative_intensity": null, "raman_active": false, "kinetic_energy": "F 100%", "motion": "stretches Co–F symmetrically"}, {"frequency_cm-1": 464, "symmetry": "Ag", "relative_intensity": null, "raman_active": true, "kinetic_energy": "F 100%", "motion": "stretches Co–F symmetrically"}]}, "structure": {"origin_choice": 2, "cell": {"a": 5.464, "c": 11.523}, "sites": [["Sr", "4a", 0, 0.25, 0.125], ["Co", "4b", 0, 0.25, 0.625], ["F", "16f", 0.175, -0.0021, 0.2856]], "relaxed_in": "r²SCAN+U (U = 2.3 eV on Co)", "starting_structure": "a calculated one from the Alexandria database"}, "ground_state": {"method": "r²SCAN+U", "program": "dft", "energy_above_hull_meV_per_atom": 37, "magnetic_order": "antiferromagnetic"}, "notes_on_the_results": {"notes": ["The Born charges, as means over directions and each element's atoms, are 2.47 for Sr, 2.14 for Co and −1.15 for F. A line's dipole needn't follow from the mean Born charges, since their principal values run from −1.52 to −0.85 for F.", "The remaining notes are on the crystal's structure and ground state.", "Another structure of this formula, one built by analogy with a form of BaCoF₄, in space group Cmc2_1, lies 9 meV per atom below the crystal."]}, "run_times": {"this_property": ["r²SCAN+U finite-difference Γ-point phonons with their ground state (12 atoms, 75 k-points, spin-polarised): 4.0 min on 16 vCPUs (Intel Xeon).", "r²SCAN+U single point with Berry-phase polarisation, 3 runs (12 atoms, 5×5×5 k-mesh, spin-polarised): 16 to 33 s each on 4 vCPUs, summing to 74 s.", "r²SCAN+U single point with Berry-phase polarisation, 8 runs (12 atoms, 5×5×5 k-mesh, spin-polarised): 12 to 42 s each on 16 vCPUs, summing to 2.5 min.", "HSE06 single point (12 atoms, 16 k-points, spin-polarised): 42 s on 16 vCPUs (AMD EPYC).", "HSE06 DFPT permittivity and Born charges with their ground state (12 atoms, 16 k-points, further k-points of its own for the field's response, spin-polarised): 1.7 min on 16 vCPUs (AMD EPYC).", "Together these used 2.5 vCPU-hours."]}}